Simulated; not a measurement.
{"formula": "RbLiMgPo2", "space_group": "I-4m2", "property": "orbital make-up of the electronic states", "method": {"name": "r²SCAN+rVV10, with Löwdin's projections of the states", "program": "our DFT code", "known_error": "In our tests on 61 crystals, our DFT code and VASP agreed within 0.05 eV on a centre and 1 point on a share nine times in ten, but another choice of orbitals often changes a share by 10 to 60% of itself, and typically moves a centre by 0.1 eV, or by 0.3 for an early metal's d and 0.7 for a metal's p."}, "notes": ["Our DFT code projects the states on free atoms' orbitals, made orthogonal by Löwdin's method, and our own script averages over energy, so counts and shares are approximate.", "A shell's centre is the mean energy of the middle 80% of its filled states, over all its element's atoms, and its marks are the means around their 10% and 90% points. Its count includes its share of the bonds, so a formally empty shell has one too.", "Energies are from the valence-band top, and states are counted down to −17 eV. A shell may have gaps between its marks, so its centre is a mean and needn't be a level. Weight in a distant band can pull a mark far out, and the centre too.", "The shares of the highest filled and the lowest empty state are means over any states that are degenerate with them. Those within 0.3 eV can differ, since a flatter band nearby can outweigh that state.", "These states are calculated without spin–orbit coupling, which would split Po 6p and Rb 4p.", "The remaining notes are on the crystal's structure and ground state.", "Nearly all the compounds of Po from which the hull is built are copies of like elements' compounds, so a missing competing phase is likelier than usual.", "Without spin–orbit coupling, the gap in r²SCAN+rVV10 of a compound of Pb, Bi or Po can be far wider than the real one, as it is in PbTe and Bi₂Te₃.", "With spin–orbit coupling a gap in r²SCAN+rVV10 is usually too narrow, so it needn't be nearer the real one than the gap without."], "caution": "Some of these results are doubtful; see the notes after them.", "structure": {"cell": {"a": 4.662, "c": 15.455}, "sites": [["Rb", "2a", 0, 0, 0], ["Li", "2c", 0, 0.5, 0.25], ["Mg", "2d", 0, 0.5, 0.75], ["Po", "4e", 0, 0, 0.3611]], "relaxed_in": "r²SCAN+rVV10", "starting_structure": "a guess, made by putting other elements into another crystal's structure, with its cell estimated from like compounds, by learned potentials and a fit to DFT's volumes"}, "values": {"filled_shells": {"Rb 4p": {"electrons_per_atom": 6.0, "centre_eV": -11.24, "lower_mark_eV": -11.4, "upper_mark_eV": -11.2}, "Po 6p": {"electrons_per_atom": 5.2, "centre_eV": -1.41, "lower_mark_eV": -2.9, "upper_mark_eV": -0.4}}, "shares_within_0.3_eV_of_the_valence_band_top_percent": {"Po 6p": 97, "the rest": 3}, "shares_within_0.3_eV_of_the_conduction_band_bottom_percent": {"Po 6p": 11, "the rest": 89}, "shares_of_the_highest_filled_state_percent": {"Po 6p": 98, "the rest": 2}, "shares_of_the_lowest_empty_state_percent": {"Po 6p": 5, "the rest": 95}}, "ground_state": {"method": "r²SCAN+rVV10", "program": "our DFT code", "energy_above_hull_meV_per_atom": 0, "magnetic_order": "none"}, "notes_on_the_results": {"notes": ["The highest energy at which Rb 4p holds most of the states is −11.09 eV, and the next band begins 7.65 eV above that.", "The rest of the states lies in shells that aren't named, such as most elements' outer s, or in no orbital, as between the atoms. At the conduction-band bottom it is so large that the named shells are a poor description. Most metals' empty p shells aren't projected on, so their neighbours' counts and shares take in part of that weight."]}, "run_times": {"this_property": ["Our DFT code, r²SCAN+rVV10 single point with density of states (5 atoms, 6×6×6 k-mesh, 13×13×13 k-mesh for the density of states): 30 s on 16 vCPUs (Intel Xeon)."]}}